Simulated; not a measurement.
{"formula": "YAgHg2F8", "space_group": "I422", "property": "Bader charges", "method": {"name": "r²SCAN, with Bader's analysis of the density", "program": "our DFT code", "known_error": "In our tests on over 100 crystals, our DFT code's and VASP's mean charges of an element differed by 0.01 e in the median, and by about 0.3 e at most, in perchlorates, where our DFT code's match a calculation with all the electrons."}, "notes": ["A Bader charge is not an oxidation state: in a salt it's usually smaller, and in an alloy it also counts how the atoms share the space.", "Our own script averages the atoms' charges, and gives any maximum of the density on a bond between two like atoms of a non-metal or metalloid to those atoms.", "The values leave out spin–orbit coupling.", "The remaining notes are on the crystal's structure and ground state.", "r²SCAN puts Cu's and Ag's filled d levels too high, so such a compound's gap is typically 1 to 2 eV too narrow, and can close.", "With spin–orbit coupling a gap in r²SCAN is usually too narrow, so it needn't be nearer the real one than the gap without."], "structure": {"cell": {"a": 5.611, "c": 10.94}, "sites": [["Ag", "2a", 0, 0, 0], ["Y", "2b", 0, 0, 0.5], ["Hg", "4d", 0, 0.5, 0.25], ["F", "16k", 0.2115, 0.2537, 0.6224]], "relaxed_in": "r²SCAN", "starting_structure": "a calculated one, made by putting other elements into a structure from the Materials Project or the Crystallography Open Database and relaxing it with the learned potential PET-OMat"}, "values": {"mean_charges_e": {"Ag": 0.82, "Y": 2.42, "Hg": 1.37, "F": -0.75}, "mean_basin_volumes_Å3": {"Ag": 18.5, "Y": 12.0, "Hg": 17.7, "F": 13.3}}, "ground_state": {"method": "r²SCAN", "program": "our DFT code", "energy_above_hull_meV_per_atom": 24, "magnetic_order": "none"}, "run_times": {"this_property": ["Our DFT code, r²SCAN single point with Bader charges (12 atoms, 245 k-points): 26 s on 4 vCPUs (Intel Xeon)."]}}